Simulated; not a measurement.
{"formula": "TaIr3", "space_group": "P6_3/mmc", "property": "Bader charges", "method": {"name": "r²SCAN, with Bader's analysis of the density", "program": "our DFT code", "known_error": "In our tests on over 100 crystals, our DFT code's and VASP's mean charges of an element differed by 0.01 e in the median, and by about 0.3 e at most, in perchlorates, where our DFT code's match a calculation with all the electrons."}, "notes": ["A Bader charge is not an oxidation state: in a salt it's usually smaller, and in an alloy it also counts how the atoms share the space.", "Our own script averages the atoms' charges, and gives any maximum of the density on a bond between two like atoms of a non-metal or metalloid to those atoms.", "Electrons between the atoms, as in an electride, count as an atom's unless the density has a maximum there.", "The values leave out spin–orbit coupling."], "values": {"mean_charges_e": {"Ta": 1.77, "Ir": -0.59}, "mean_basin_volumes_Å3": {"Ta": 11.2, "Ir": 16.0}}, "structure": {"cell": {"a": 5.54, "c": 4.455}, "sites": [["Ta", "2c", "1/3", "2/3", 0.25], ["Ir", "6h", 0.8359, 0.6718, 0.25]], "relaxed_in": "r²SCAN", "starting_structure": "a calculated one from the Materials Project"}, "ground_state": {"method": "r²SCAN", "program": "our DFT code", "energy_above_hull_meV_per_atom": 15, "magnetic_order": "none"}, "notes_on_the_results": {"notes": ["The remaining notes are on the crystal's structure and ground state.", "The crystal lies 15 meV per atom above another structure of this formula, a measured one (COD 1538001) in space group Pm-3m."]}, "run_times": {"this_property": ["Our DFT code, r²SCAN single point with Bader charges (8 atoms, 891 k-points): 21 s on 4 vCPUs (AMD EPYC)."]}}